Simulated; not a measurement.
{"step": "Si2* → 2 Si*", "face": "Mo(110)", "about": "Part of a survey of atoms and small clusters of C, B, Si and P, some with N or O, which a precursor or co-reactant might leave in the thermal atomic layer deposition of Mo on itself. The slab was cut from the crystal at rev-vdW-DF2's lattice (a = 3.149 Å), and is 6.7 Å thick, with its lowest 50% of atoms held. In rev-vdW-DF2's tests of this slab with Cl, CO and an adatom, a finer k-mesh than the energies' moved an energy of adsorption by up to 0.03 eV (1.5%), a wider cell (where the site was the same) by 0.02 eV (0.8%), and more held layers by 0.02 eV (0.9%), where the percentages are of those energies' mean size. ", "method": "Plane-wave PAW DFT in our DFT code. rev-vdW-DF2 made the structures and vibrations, from starts that learned potentials proposed, and r²SCAN+rVV10, optB88-vdW and RPBE are single points on those structures. optB88-vdW is close kin to rev-vdW-DF2, so their agreement shows little, and RPBE has no dispersion, so it binds large fragments too weakly. A star marks what is adsorbed. Each fragment is alone in its cell on a clean face, where a film that grows is crowded and rough. Energies are electronic, with no zero-point energy unless they say so. The slab is Mo64, with its lowest 32 atoms held, in a cell of 1.12 nm² by 22.5 Å, with a dipole correction. Its k-mesh is 2×2 shifted for structures and 3×3 for energies, which are extrapolated from a Gaussian smearing of 0.2 eV. Each energy had a search for lower electronic states. rev-vdW-DF2's also tested for a magnet, and the other methods have spin only where it found one. Wavenumbers are with the slab held still, so by the reduced mass the stretch of a bond to one of its atoms is too low, by up to about half where that atom is much the lighter. Reactants and products are each at their lowest found, and apart, from runs that aren't among those timed here. Atoms count as bonded within 1.22 times the sum of their covalent radii plus 0.1 Å, and hollows of different stacking aren't told apart.", "search": "The learned potential PET-MAD began 18 scans and 40 guesses with the bonds half made, and refined the lowest, which it also tried at 24 other places. Another learned potential climbed from 32 copies of the lowest tops. DFT tried 2 of the lowest paths, and a lower one may exist. Moves between sites and conformers are taken to be faster than the step. One calculator jumped between all these structures, which is the likely cause of any warning on its trajectory's energy.", "known_errors": ["Against 15 barriers of small molecules on Ru, Rh, Ir and NiAl, derived from measurements (three are those of functionals that match molecular beams, one of them RPBE), the mean absolute error was 0.41 eV (46% of the mean size) in rev-vdW-DF2, 0.50 (55%) in r²SCAN+rVV10, 0.35 (39%) in optB88-vdW and 0.16 (18%) in RPBE. On average rev-vdW-DF2 put the 7 from the gas 0.56 eV (77%) too low, the 5 splittings on the surface 0.29 eV (31%) too low and the 3 recombinations 0.28 eV (22%) too high. In rev-vdW-DF2, 29 differences between them of over 0.2 eV (0.87 on average) were 58% off, and 86% had the right sign. So rev-vdW-DF2 missed our pass mark (0.2 eV and 25%, with differences under 50% off and 85% right in sign). RPBE met it. Trends between faces are barely tested. No measured case had a halogen, a precursor or a large ligand, or was on Mo or a silicide.", "No measured case had B, Si, P, a bare cluster or a C–C scission, and the error in an energy of formation grows with each atom.", "A random 162 steps were searched again on PET-MAD alone, about three times as hard and from another seed. In rev-vdW-DF2 its top was over 0.1 eV lower (about 14% of a typical barrier) in 24, and that much higher in 11. Only 10 of the lower ones were converged saddles that lead to the products, and those were at most 0.5 eV lower.", "As a test of the program alone, VASP made r²SCAN+rVV10 single points on the same structures for 1099 steps of smaller fragments without spin. Its barriers differed from our DFT code's by a mean 0.004 eV (0.6% of their mean size), and by at most 0.03."], "outcome": "The top is a saddle that was converged on DFT's forces, with a negative curvature along its mode. DFT relaxations from its two sides gave the structures before and after it. Those could stop at 0.05 eV/Å, so either may be a shelf and no true minimum. The saddle's mode hardly changes the reacting Si–Si distance, so it's mainly another motion, such as a turn, a slide or an approach to the slab.", "top_above_the_reactants_eV": {"rev-vdW-DF2": 0.7, "r²SCAN+rVV10": 0.83, "optB88-vdW": 0.68, "RPBE": 0.7, "range": "0.15 eV, 21% of their mean size (0.15 eV without RPBE)"}, "reaction_energy_eV": {"rev-vdW-DF2": 0.06, "r²SCAN+rVV10": 0.09, "optB88-vdW": 0.02, "RPBE": 0.09, "range": "0.07 eV, of values near zero (0.07 eV without RPBE)", "signs": "too near zero to tell"}, "rates": {"about": "By transition-state theory, at kT/h over the highest in free energy of the top and the two sides, with no tunnelling, diffusion or count of equivalent paths. Where two fragments meet, a constant is per site, and is to be multiplied by both coverages. The adsorbate's atoms vibrate harmonically on a rigid slab, with imaginary modes and those under 50 cm⁻¹ raised to that, which understates the entropy of what is loosely bound.", "°C": [200, 300, 400], "forward": {"rev-vdW-DF2_zero_point_change_to_the_top_eV": -0.02, "rev-vdW-DF2_prefactor_over_the_top_at_300_°C_per_s": "5.5e+12", "log10_rate_constant_per_s": {"rev-vdW-DF2": [5.4, 6.7, 7.6], "r²SCAN+rVV10": [4.1, 5.6, 6.7], "optB88-vdW": [5.7, 6.9, 7.8], "RPBE": [5.4, 6.7, 7.6], "range": [1.6, 1.3, 1.1], "range_without_RPBE": [1.6, 1.3, 1.1]}}, "backward": {"rev-vdW-DF2_zero_point_change_to_the_top_eV": -0.02, "rev-vdW-DF2_prefactor_over_the_top_at_300_°C_per_s": "5.9e+12", "log10_rate_constant_per_s": {"rev-vdW-DF2": [6.2, 7.3, 8.2], "r²SCAN+rVV10": [5.1, 6.5, 7.4], "optB88-vdW": [6.0, 7.2, 8.0], "RPBE": [6.4, 7.6, 8.4], "range": [1.3, 1.1, 1.0], "range_without_RPBE": [1.1, 0.8, 0.8]}}}, "in_rev-vdW-DF2": {"apart": {"Si2*": "Si to 4 Mo (×2)", "Si*": "Si to 4 Mo"}, "along_the_path": {"before": {"eV_against_the_top_on_the_structures_mesh": -0.65, "parting_Si1–Si2_Å": 2.44, "bonded": "Si to 4 Mo (×2)"}, "top": {"eV_against_the_top_on_the_structures_mesh": 0.0, "parting_Si1–Si2_Å": 2.48, "bonded": "Si to 4 Mo; Si to 3 Mo"}, "after": {"eV_against_the_top_on_the_structures_mesh": -0.31, "parting_Si1–Si2_Å": 3.37, "bonded": "Si to 4 Mo (×2)"}}, "at_the_top": {"bonds_to_the_slab_Å": {"Si1–Mo(s)": [2.49, 2.54, 2.83, 2.9], "Si2–Mo(s)": [2.48, 2.57, 3.0]}, "own_bonds_Å": {"Si1–Si2": 2.48}, "bader_charge_e": -0.46, "bader_charges_e": {"Si1": -0.29, "Si2": -0.17}, "work_function_eV": {"clean": 4.84, "with_it": 4.98}, "d_band_centre_of_the_bonded_atoms_when_clean_eV": -0.21, "largest_move_of_a_slab_atom_Å": 0.16, "wavenumbers_cm-1": "96i 120 181 259 269 313", "structure_Å": "Si1 0.00 0.00 1.89; Si2 -0.81 -2.34 2.01; Mo(s) -0.92 -1.10 -0.14; Mo(s) -1.76 1.45 0.08; Mo(s) 1.86 -1.13 0.08; Mo(s) 0.96 1.45 0.04; Mo(s) -2.66 -3.66 0.05; Mo(s) 0.06 -3.75 0.04"}}, "run_times": ["a search for a fragment's poses with the learned potential PET-MAD (66 atoms): 79 s on 16 vCPUs (AMD EPYC).", "a search for a step's saddles with the learned potential PET-MAD (66 atoms): 205 s on 16 vCPUs (AMD EPYC).", "rev-vdW-DF2 search for a saddle and its ends in our DFT code, with the learned potential PET-MAD choosing the steps, 2 runs (66 atoms): 282 to 393 s each on 16 vCPUs (AMD EPYC, Intel Xeon).", "rev-vdW-DF2 relaxation of a slab in our DFT code (64 atoms): 29 s on 16 vCPUs (AMD EPYC).", "rev-vdW-DF2 single point on a slab in our DFT code, with a search for lower electronic states, 3 runs (64 to 66 atoms): 19 to 357 s each on 16 vCPUs (AMD EPYC).", "r²SCAN+rVV10 single point on a slab in our DFT code, with a search for lower electronic states, 2 runs (64 to 66 atoms): 113 to 123 s each on 16 vCPUs (AMD EPYC).", "optB88-vdW single point on a slab in our DFT code, with a search for lower electronic states, 2 runs (64 to 66 atoms): 37 to 49 s each on 16 vCPUs (AMD EPYC, Intel Xeon).", "RPBE single point on a slab in our DFT code, with a search for lower electronic states, 2 runs (64 to 66 atoms): 32 to 85 s each on 16 vCPUs (AMD EPYC, Intel Xeon).", "searches for saddles and their ends with a learned potential, and not DFT (66 atoms): 6 s on one shared H100.", "rev-vdW-DF2 force constants of an adsorbate by finite differences in our DFT code (66 atoms): 591 s on 16 vCPUs (Intel Xeon)."]}